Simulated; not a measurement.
{"fragment": "Al(CH3)F", "formula": "AlCH3F", "face": "Mo(111)", "about": "Part of a network of reactions for the thermal atomic layer deposition of Mo on itself. The slab was cut from the crystal at rev-vdW-DF2's lattice (a = 3.149 Å), and is 9.7 Å thick, with its lowest 50% of atoms held. In rev-vdW-DF2 its surface energy is 8% above that of the lowest face that was tried, (110). In rev-vdW-DF2's tests of this slab with Cl, CO and an adatom, a finer k-mesh than the energies' moved an energy of adsorption by up to 0.03 eV (1.5%), a wider cell (where the site was the same) by 0.010 eV (0.6%), and more held layers by 0.06 eV (3.7%), where the percentages are of those energies' mean size.", "method": "Plane-wave PAW DFT. rev-vdW-DF2 made the structures and vibrations, from starts that learned potentials proposed, and r²SCAN+rVV10, optB88-vdW and RPBE are single points on those structures. optB88-vdW is close kin to rev-vdW-DF2, so their agreement shows little, and RPBE has no dispersion, so it binds large fragments too weakly. A star marks what is adsorbed. Each fragment is alone in its cell on a clean face, where a film that grows is crowded and rough. Energies are electronic, with no zero-point energy unless they say so. The slab is Mo84, with its lowest 42 atoms held, in a cell of 1.20 nm² by 27.5 Å, with a dipole correction. Its k-mesh is 2×2 shifted for structures and 3×3 shifted for energies, which are extrapolated from a Gaussian smearing of 0.2 eV. Each energy had a search for lower electronic states. rev-vdW-DF2's also tested for a magnet, and the other methods have spin only where it found one. Free molecules and solids were relaxed in rev-vdW-DF2 too, in cells and meshes of their own, and each method has one cutoff for them and the slab. Atoms count as bonded within 1.22 times the sum of their covalent radii plus 0.1 Å, and hollows of different stacking aren't told apart. Wavenumbers are with the slab held still, so by the reduced mass the stretch of a bond to one of its atoms is too low, by up to about half where that atom is much the lighter.", "search": "The learned potential PET-MAD relaxed 112 starts, which were made by docking it at random sites. It then tried 64 changes to the lowest. Another learned potential relaxed 144 more starts. DFT relaxed 4 of the proposed structures.", "known_errors": ["Against 9 binding energies of H, O and small molecules on Ru, Rh and Ir, derived from measurements, the mean absolute error was 0.33 eV (29% of the mean size) in rev-vdW-DF2, 0.49 (43%) in r²SCAN+rVV10, 0.33 (29%) in optB88-vdW and 0.29 (25%) in RPBE. In rev-vdW-DF2, all of them were too strong. RPBE's error is mostly that of NH₃ and two alkanes, which it binds too weakly or not at all. In rev-vdW-DF2, 7 differences between them of over 0.2 eV (0.61 on average) were 25% off, and 100% had the right sign. So rev-vdW-DF2 missed our pass mark (0.2 eV and 25%, with differences under 50% off and 85% right in sign). Trends between faces are barely tested. No measured case had a halogen, a precursor or a large ligand, or was on Mo or a compound.", "In all 26 whole reactions that were checked against tabulated enthalpies (of metal halides, carbonyls and RuO₄), all four methods put the way from the gaseous precursor to the film too far uphill, by a mean 1.6 to 1.9 eV a molecule (47% to 57% of the mean size). Their spread doesn't show this error, and how it's shared among the steps is unknown.", "A random 75 early fragments were searched again, about three times as hard and from another seed. In rev-vdW-DF2 that found a state over 0.1 eV lower (3% of a mean formation energy) in 6 of them, by at most 0.8 eV. The larger ones among them had had about 50 to 65 starts on PET-MAD, where later ones have 112."], "first_starts_that_became_something_else_on_PET-MAD": {"AlF* + CH3*": 9}, "formation_energy_eV": {"reaction": "Al(solid) + CH4(g) + HF(g) → Al(CH3)F* + H2(g)", "rev-vdW-DF2": -3.01, "r²SCAN+rVV10": -3.36, "optB88-vdW": -3.12, "RPBE": -2.25, "range": "1.11 eV, 38% of their mean size (0.35 eV without RPBE)", "signs": "agree"}, "in_rev-vdW-DF2": {"bonded": "Al to 7 Mo; C to 1 Mo; F to 1 Mo", "bonds_to_the_slab_Å": {"Al1–Mo(s)": [2.65, 2.69, 2.79, 2.9, 3.03, 3.16, 3.18], "C2–Mo(s)": [2.29], "F6–Mo(s)": [2.23]}, "own_bonds_Å": {"Al1–C2": 2.16, "C2–H3": 1.11, "C2–H4": 1.11, "C2–H5": 1.11, "Al1–F6": 1.81}, "bader_charge_e": -0.11, "bader_charges_e": {"Al1": 1.4, "C2": -0.7, "H3": 0.03, "H4": 0.03, "H5": 0.02, "F6": -0.87}, "work_function_eV": {"clean": 4.27, "with_it": 4.19}, "d_band_centre_of_the_bonded_atoms_when_clean_eV": -0.17, "largest_move_of_a_slab_atom_Å": 0.13, "wavenumbers_cm-1": "103 125 148 184 200 229 252 278 420 514 532 597 1167 1359 1367 2850 2917 2949", "structure_Å": "Al1 0.00 0.00 1.10; C2 -0.59 1.70 2.30; H3 -0.14 1.08 3.10; H4 -1.65 1.84 2.59; H5 -0.04 2.66 2.36; F6 -1.00 -1.20 1.99; Mo(s) -0.05 -0.10 -1.56; Mo(s) -2.55 0.39 -0.72; Mo(s) 1.64 1.83 -0.69; Mo(s) 0.80 -2.50 -0.70; Mo(s) -1.76 -2.07 0.08; Mo(s) -0.92 2.33 0.12; Mo(s) 2.50 -0.58 0.01"}, "doubts": ["Some of these results are doubtful; see the notes after them."], "notes_on_the_results": {"doubts": ["In DFT 1 of its 4 starts didn't stay whole, and the lowest of those became AlF* + CH3*, so this minimum may be a high and short-lived one, whose energy is no guide to how strongly the face binds it."]}, "run_times": ["a search for a fragment's poses with the learned potential PET-MAD (90 atoms): 397 s on 16 vCPUs (AMD EPYC).", "relaxations with a learned potential, and not DFT (90 atoms): 21 s on one shared H100.", "rev-vdW-DF2 relaxation of a slab, 5 runs (84 to 90 atoms): 71 to 432 s each on 16 vCPUs (AMD EPYC, Intel Xeon).", "rev-vdW-DF2 single point on a slab, with a search for lower electronic states, 3 runs (84 to 90 atoms): 73 to 1,148 s each on 16 vCPUs (AMD EPYC, Intel Xeon).", "r²SCAN+rVV10 single point on a slab, with a search for lower electronic states, 2 runs (84 to 90 atoms): 220 to 549 s each on 16 vCPUs (AMD EPYC, Intel Xeon).", "optB88-vdW single point on a slab, with a search for lower electronic states, 2 runs (84 to 90 atoms): 70 to 187 s each on 16 vCPUs (AMD EPYC, Intel Xeon).", "RPBE single point on a slab, with a search for lower electronic states, 2 runs (84 to 90 atoms): 56 to 80 s each on 16 vCPUs (AMD EPYC).", "rev-vdW-DF2 force constants of an adsorbate by finite differences in the DFT code (90 atoms): 918 s on 16 vCPUs (AMD EPYC)."]}